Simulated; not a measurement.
{"film": "amorphous silicon oxycarbide with 9% C and no H", "guest": "K", "charge": "+1", "method": "Plane-wave PAW DFT in our DFT code, at Γ, in fixed periodic cells with one added atom of the guest. Many starts were proposed by a learned potential, and r²SCAN found every structure here, with a cutoff of 330 eV, coarse grids and a held total spin. Energies are single points at those structures, with a free spin and the program's search for lower electronic states, in r²SCAN, r²SCAN+rVV10 and PBEsol at 570 eV, and in HSE06 and DD-PBE0 at 510 eV. (The cutoffs are smooth, and the program's warnings quote their upper ends, 10% higher.) Another method may prefer another site, spin or path than r²SCAN's. DD-PBE0 is PBE0 with 1/ε∞ of exact exchange, here 0.39. A full shell with a wide gap was tested for a magnetic state only in r²SCAN. There is no spin–orbit coupling, and no thermal or zero-point term. A cell's highest filled and lowest empty Kohn–Sham levels are given where they lie at the guest, shifted for its images, which can put them outside the gap.", "cells": "The film is modelled by 5 periodic cells, with no surface, which were chosen from 12 for a low energy and a wide gap. Each was built from chosen groups, with no dangling bond, by Wooten, Winer and Weaire's bond switching on our own rough springs, at a chosen 2.3 g/cm³, so its chemistry is assumed, and a deposited film has more defects. The learned potential PET-MAD-S 1.6 then relaxed each, with or without a brief anneal, and kept whichever of 50 or more local disturbances lowered it, and r²SCAN+rVV10 relaxed it to zero stress. This record uses 3 of them.", "check_against_measurements": "This film and charge haven't been checked. In the method's main check, which it missed, singly charged ions' barriers in SiO₂ and As₂Se₃ were about a quarter too low. Six looser comparisons were from 56% too low to 31% too high, and four disputed or doubtful measurements were missed by factors of 2 to 9.", "known_errors": "Cells' barriers scatter by a median 21% of their mean. A missed chain leaves a barrier too high, and a missed site too low. Searched twice as hard from another seed, 11 barriers under 2.8 eV moved by a mean of 7% (37% at worst). Higher ones are usually too high: 11 moved by a mean of 12% (39% at worst), mostly downwards. The RPA, at r²SCAN's structures, differed from 113 full shells' barriers by a mean of 4%, and VASP's r²SCAN from 14 barriers by 1%. In cells four times as large, 9 barriers at charge +1 moved by a mean of 1.4%, and 3 other saddles weren't found again. Real films have rarer and deeper traps, and other defects, than a few small cells do.", "film_alone": {"atoms_in_a_cell": {"Si": 42, "C": 10, "O": 64}, "density_g_per_cm3": 2.38, "r²SCAN_permittivity_at_Γ_as_a_median_of_three_cells": {"static": 4.67, "optical": 2.57}, "gap_at_Γ_eV": {"r²SCAN": 5.34, "r²SCAN+rVV10": 5.29, "PBEsol": 4.69, "HSE06": 6.15, "DD-PBE0": 8.11}}, "definitions": "A cell's barrier is the highest top on the lowest chain of hops found that takes the guest from its lowest site to a site at least 10 Å away, and counts from the lowest site. The search, in r²SCAN, pulled the guest from the low sites in many directions, ran elastic bands between some of them, converged the saddles that mattered, and relaxed to both sides of each. The other methods were run only at the first site and r²SCAN's one or two highest tops, so they can miss their own highest. It's that atom's own barrier, with no field and no other defect. The charge is the whole cell's, and the barrier has no correction for its images. The film's strain energy is that of its atoms as they stand, with the guest taken away, over the untouched film. Its lasting change compares the last site with the first, each emptied and relaxed. Two of the film's atoms count as bonded up to 0.33 Å over their covalent radii's sum, unless both are Si, Ge, B or P and they share two or more N, O or C neighbours. A bond is listed as broken or made only if their distance also changes by over 0.5 Å, and a metal's contacts with metals, Si or Ge aren't listed.", "this_charge's_mean_energy_over_the_stablest_at_mid-gap_eV": {"r²SCAN": 0.0, "HSE06": 0.0}, "mean_barrier_eV": {"r²SCAN": 0.45, "r²SCAN+rVV10": 0.48, "PBEsol": 0.42, "HSE06": 0.41, "DD-PBE0": 0.43}, "methods_spread_percent_of_r²SCAN's": 16, "methods_agree_on_the_cells'_order": true, "rates": {"about": "log₁₀ of the rate a second of such a move, from each method's mean barrier, with an assumed prefactor of 10¹³ a second, no field, and the film and the charge unchanged. An error of 0.2 eV is 1.5 powers of ten at 400 °C.", "100 °C": {"r²SCAN": 6.9, "r²SCAN+rVV10": 6.5, "PBEsol": 7.3, "HSE06": 7.5, "DD-PBE0": 7.2, "r²SCAN's_slowest_and_fastest_cells": [3.5, 9.3]}, "400 °C": {"r²SCAN": 9.6, "r²SCAN+rVV10": 9.4, "PBEsol": 9.9, "HSE06": 9.9, "DD-PBE0": 9.8, "r²SCAN's_slowest_and_fastest_cells": [7.7, 10.9]}}, "by_cell": {"cell 1": {"search": "153 pulls and 2 bands met 11 sites and 4 converged saddles, in 2,877 force calls, until nothing was left to try.", "barrier_eV": {"r²SCAN": 0.37, "r²SCAN+rVV10": 0.39, "PBEsol": 0.33, "HSE06": 0.32, "DD-PBE0": 0.35, "RPA on r²SCAN's orbitals, at Γ only, with a screening cutoff of 400 eV": 0.4}, "r²SCAN": {"lowest_site": {"film's_bonds_changed": "none", "neighbours_Å": "O 2.67, O 2.81, O 2.83, O 3.06, O 3.08, O 3.09, O 3.12, O 3.24", "guest's_Bader_charge_e": 0.92, "cell's_moment_μB": 0, "film's_strain_energy_eV": 0.23, "atoms_within_3.6_Å_of_the_guest_xyz": "O 2.41 -1.16 -0.02; O 1.22 1.22 -2.22; O -1.74 -1.84 -1.26; O -2.47 0.57 -1.70; O 0.02 2.54 1.75; O -2.96 -0.68 0.56; O 0.05 2.99 -0.88; O 2.93 1.35 0.27; Si -2.99 -0.84 -1.05; Si -0.67 3.33 0.50; O -2.14 2.72 0.47; Si 3.50 -0.12 0.57"}, "highest_top": {"distance_from_the_lowest_site_Å": 9.2, "film's_bonds_changed_since_then": "none", "neighbours_Å": "O 2.88, O 2.94, O 3.12, O 3.17", "guest's_Bader_charge_e": 0.94, "cell's_moment_μB": 0, "film's_strain_energy_eV": 0.2, "atoms_within_3.6_Å_of_the_guest_xyz": "O -1.84 1.84 1.22; O 0.04 -2.66 -1.24; O 0.31 1.75 2.57; O 1.61 -0.86 -2.59; O 0.26 3.25 0.44; Si -0.61 2.81 1.73; O -2.02 1.87 -2.00; Si 1.33 -2.41 -2.24"}, "hops": [{"top_eV": 0.11, "neighbours_at_the_top_Å": "O 2.73, O 2.82, O 2.84", "next_site_eV": 0.07, "neighbours_there_Å": "O 2.84, O 2.89, O 2.90, O 3.03, O 3.12, O 3.14", "guest_moves_Å": 2.2, "film's_largest_move_Å": 0.1}, {"top_eV": 0.33, "neighbours_at_the_top_Å": "O 2.79, O 2.81, O 3.00, O 3.26", "next_site_eV": 0.11, "neighbours_there_Å": "O 2.78, O 2.79, O 2.82, O 2.95, O 3.04", "guest_moves_Å": 5.5, "film's_largest_move_Å": 0.1, "lesser_sites_passed": 1}, {"top_eV": 0.37, "neighbours_at_the_top_Å": "O 2.88, O 2.94, O 3.12, O 3.17", "next_site_eV": 0.18, "neighbours_there_Å": "O 2.73, O 2.83, O 2.87, O 3.08, O 3.14, O 3.24", "guest_moves_Å": 3.7, "film's_largest_move_Å": 0.1, "lesser_sites_passed": 1}], "film's_bonds_changed_at_the_end": "none", "lasting_change_in_the_film_eV": 0.0}}, "cell 2": {"search": "88 pulls and 3 bands met 14 sites and 6 converged saddles, in 2,194 force calls, until nothing was left to try.", "barrier_eV": {"r²SCAN": 0.28, "r²SCAN+rVV10": 0.29, "PBEsol": 0.27, "HSE06": 0.26, "DD-PBE0": 0.28}, "r²SCAN": {"lowest_site": {"film's_bonds_changed": "none", "neighbours_Å": "O 2.76, O 2.78, O 2.84", "guest's_Bader_charge_e": 0.94, "cell's_moment_μB": 0, "film's_strain_energy_eV": 0.2, "atoms_within_3.6_Å_of_the_guest_xyz": "O 0.35 1.09 2.51; O -1.53 -1.80 1.46; O 2.44 0.22 1.44; O -3.09 0.23 1.51; Si 1.91 0.70 2.91"}, "highest_top": {"distance_from_the_lowest_site_Å": 5.6, "film's_bonds_changed_since_then": "none", "neighbours_Å": "O 2.78, O 2.83, O 3.17", "guest's_Bader_charge_e": 0.95, "cell's_moment_μB": 0, "film's_strain_energy_eV": 0.18, "atoms_within_3.6_Å_of_the_guest_xyz": "O -2.12 -0.58 -1.70; O 0.22 2.17 1.81; O 2.26 0.56 2.15; Si 1.85 2.15 2.07; O -0.34 0.35 -3.48"}, "hops": [{"top_eV": 0.25, "neighbours_at_the_top_Å": "O 2.84, O 2.85, O 2.86", "next_site_eV": 0.16, "neighbours_there_Å": "O 2.75, O 2.92, O 3.00, O 3.05, O 3.06", "guest_moves_Å": 4.5, "film's_largest_move_Å": 0.2}, {"top_eV": 0.28, "neighbours_at_the_top_Å": "O 2.78, O 2.83, O 3.17", "next_site_eV": 0.16, "neighbours_there_Å": "O 2.79, O 2.97, O 3.01, O 3.19, O 3.29", "guest_moves_Å": 3.8, "film's_largest_move_Å": 0.1}, {"top_eV": 0.19, "neighbours_at_the_top_Å": "O 2.76, O 2.86, O 3.01", "next_site_eV": 0.0, "neighbours_there_Å": "O 2.76, O 2.78, O 2.84", "guest_moves_Å": 4.8, "film's_largest_move_Å": 0.3, "lesser_sites_passed": 1}], "film's_bonds_changed_at_the_end": "none", "lasting_change_in_the_film_eV": 0.0}}, "cell 3": {"search": "225 pulls and 3 bands met 14 sites and 4 converged saddles, in 3,982 force calls, of which the last 3,603 gained little or nothing.", "barrier_eV": {"r²SCAN": 0.7, "r²SCAN+rVV10": 0.74, "PBEsol": 0.66, "HSE06": 0.65, "DD-PBE0": 0.66}, "r²SCAN": {"lowest_site": {"film's_bonds_changed": "none", "neighbours_Å": "O 2.90, O 2.93, O 2.96, O 3.03, O 3.05, O 3.07, O 3.09, O 3.29", "guest's_Bader_charge_e": 0.92, "cell's_moment_μB": 0, "film's_strain_energy_eV": 0.22, "atoms_within_3.6_Å_of_the_guest_xyz": "O -2.41 -0.17 -1.61; O 2.10 -0.44 -1.99; O -1.12 -0.25 2.73; O -0.47 1.68 -2.48; O 1.69 2.08 -1.45; O 1.76 2.24 1.13; O -0.26 -1.18 -2.84; O 0.90 -1.87 2.55; O -2.28 2.41 0.74; O 1.30 0.54 3.10; Si 0.30 -0.66 3.46"}, "highest_top": {"distance_from_the_lowest_site_Å": 8.0, "film's_bonds_changed_since_then": "none", "neighbours_Å": "O 2.88, O 2.93, O 2.96, O 3.11, O 3.19", "guest's_Bader_charge_e": 0.94, "cell's_moment_μB": 0, "film's_strain_energy_eV": 0.24, "atoms_within_3.6_Å_of_the_guest_xyz": "O 0.81 -2.62 0.87; O 1.34 1.98 -1.69; O -0.74 2.87 -0.16; O 2.30 -1.72 -1.19; O 0.03 2.29 2.21; Si 2.32 -2.34 0.31; Si -0.01 2.93 -1.64; O 3.11 -1.23 1.12"}, "hops": [{"top_eV": 0.7, "neighbours_at_the_top_Å": "O 2.88, O 2.93, O 2.96, O 3.11, O 3.19", "next_site_eV": 0.0, "neighbours_there_Å": "O 2.90, O 2.93, O 2.96, O 3.03, O 3.05, O 3.07, O 3.09, O 3.29", "guest_moves_Å": 11.5, "film's_largest_move_Å": 0.0, "lesser_sites_passed": 4}], "film's_bonds_changed_at_the_end": "none", "lasting_change_in_the_film_eV": 0.0}}}, "doubts": ["Some of these results are doubtful; see the notes after them."], "notes_on_the_results": {"doubts": ["In cell 3 a clearly lower chain also goes 10 Å, but was followed only as far as a shallow site, so the barrier may be too high."]}, "run_times": ["further relaxations at one charge, in r²SCAN at the searches' cutoff, in our DFT code, 3 runs (117 atoms): 809 to 1,271 s each on 8 vCPUs (AMD EPYC).", "a stretch of the search for hops, in r²SCAN at the searches' cutoff, in our DFT code, 6 runs (117 atoms): 633 to 7,314 s each on 8 vCPUs (AMD EPYC, Intel Xeon).", "single points in r²SCAN, with the search for lower states, in our DFT code, 6 runs (116 to 117 atoms): 91 to 503 s each on 8 vCPUs (AMD EPYC, Intel Xeon).", "single points in r²SCAN, then r²SCAN+rVV10, then PBEsol, with the search for lower states, in our DFT code, 8 runs (117 atoms): 58 to 144 s each on 8 vCPUs (AMD EPYC, Intel Xeon).", "single points in HSE06, then DD-PBE0, with the search for lower states, in our DFT code, 8 runs (117 atoms): 13 to 21 s each on one H200.", "relaxations of the film with the guest taken out, in r²SCAN at the searches' cutoff, in our DFT code, 3 runs (116 atoms): 105 to 143 s each on 4 vCPUs (AMD EPYC).", "single point with r²SCAN, then the RPA, in our DFT code, 3 runs (117 atoms): 40 to 49 s each on one H200."]}